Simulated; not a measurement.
{"formula": "BaMg9Ga3", "space_group": "C2/m", "property": "plasma frequency and Fermi velocity", "method": {"name": "r²SCAN", "program": "The DFT code and BoltzTraP2 26.3.1", "known_error": "In our tests on 28 metals, its plasma frequencies missed the measured ones by 13% in the median and were mostly too high, most of all in the magnets Fe and FeSn, at 1.7 and 2.6 times the measured."}, "notes": ["BoltzTraP2 interpolated the bands from 12612 irreducible k-points. The sums over the Fermi surface are at 300 K, without spin–orbit coupling. The plasma frequency is Drude's, unscreened. All electrons are taken to have one mean free path λ, which isn't calculated. Correlations that make electrons heavier are left out."], "values": {"plasma_frequency_eV": 4.74, "rms_fermi_velocity_1e5_m_per_s": 7.58, "resistivity_times_mean_free_path_1e-16_ohm_m2": 17.8, "lowest_plasma_frequency_eV": 3.78, "highest_plasma_frequency_eV": 5.96, "resistivity_times_mean_free_path_along_best_axis_1e-16_ohm_m2": 12.8, "resistivity_times_mean_free_path_along_worst_axis_1e-16_ohm_m2": 24.1}, "structure": {"cell": {"a": 5.779, "b": 14.279, "c": 7.676, "beta": 112.03}, "sites": [["Ba", "2a", 0, 0, 0], ["Mg", "2c", 0, 0, 0.5], ["Mg", "8j", 0.1028, 0.3867, 0.2165], ["Mg", "8j", 0.1737, 0.179, 0.3486], ["Ga", "2d", 0, 0.5, 0.5], ["Ga", "4e", 0.25, 0.25, 0]], "relaxed_in": "r²SCAN", "starting_structure": "a calculated one from the Alexandria database"}, "ground_state": {"method": "r²SCAN", "program": "dft", "energy_above_hull_meV_per_atom": 44, "magnetic_order": "none"}, "notes_on_the_results": {"notes": ["The plasma frequency is 5.96 eV at 3° from a, 4.20 at 3° from the normal to the ab plane and 3.78 along b, with a root mean square of 4.74. On their own k-mesh, these sums have 0.34 states per eV and atom at the Fermi level.", "The resistivity times λ is 12.8 × 10⁻¹⁶ Ω m² at 3° from a, 20.5 at 3° from the normal to the ab plane and 24.1 along b, with a harmonic mean of 17.8."]}, "run_times": {"this_property": ["r²SCAN single point with band energies, 17 runs (13 atoms, 192 k-points): from 17 s (bands at 223 k-points) to 81 s (bands at 2,299 k-points) on 16 vCPUs (AMD EPYC), summing to 14 min.", "BoltzTraP2, band interpolation and Boltzmann transport, 4 runs (13 atoms, 7 bands): from 7 s (97 irreducible k-points) to 16 s (1,646 irreducible k-points) on 4 vCPUs, summing to 38 s.", "BoltzTraP2, band interpolation and Boltzmann transport, 2 runs (13 atoms, 7 bands): 44 s (4,599 irreducible k-points) and 7.9 min (12,612 irreducible k-points) on 32 vCPUs.", "Together these used 8.2 vCPU-hours."]}}